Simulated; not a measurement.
{"formula": "K5AtCl4", "space_group": "R-3m", "property": "effective masses", "method": {"name": "r²SCAN+rVV10 without spin–orbit coupling or phonons, as the bare bands' conductivity masses, averaged over each edge's carriers at 300 K", "program": "The DFT code and BoltzTraP2 26.3.1", "known_error": "Without spin–orbit coupling, masses in compounds of Tl, Pb, Bi, Po or At can be far off, and in our tests on two lead chalcogenides were about four times the measured ones or more."}, "notes": ["A carrier's mass is the harmonic mean over directions.", "The distance to the next band is the least at one k-point, among the states within 0.1 eV of the edge.", "Spin–orbit coupling on its heavy atoms can change the masses markedly.", "Spin–orbit coupling splits a degenerate valence top, and can make the holes' density-of-states mass lighter.", "Values are capped at 50 mₑ. A heavier mass is only rough, and the interpolation's noise can make it far too light.", "The remaining notes are on the crystal's structure and ground state.", "Nearly all the compounds of At from which the hull is built are copies of like elements' compounds, so a missing competing phase is likelier than usual.", "Spin–orbit coupling, left out unless a result names it, is strong in At. In our r²SCAN tests it raised four astatides' formation energies by 0.2 eV per At atom, lowered KAtF₄'s by as much, and narrowed the astatides' gaps by up to 0.9 eV.", "The gap in r²SCAN+rVV10 is typically 20 to 30% too narrow, by our tests.", "With spin–orbit coupling a gap in r²SCAN+rVV10 is usually too narrow, so it needn't be nearer the real one than the gap without."], "structure": {"cell": {"a": 4.539, "c": 55.701}, "sites": [["K", "3a", 0, 0, 0], ["K", "6c", 0, 0, 0.2084], ["K", "6c", 0, 0, 0.3957], ["At", "3b", 0, 0, 0.5], ["Cl", "6c", 0, 0, 0.0936], ["Cl", "6c", 0, 0, 0.3022]], "relaxed_in": "r²SCAN+rVV10", "starting_structure": "a guess, made by putting other elements into another crystal's structure, with its cell estimated from like compounds, by learned potentials and a fit to DFT's volumes"}, "values": {"electron_mass_mₑ": 0.41, "electron_masses_by_direction_mₑ": {"in the ab plane": 0.42, "along c": 0.4}, "electron_density_of_states_mass_mₑ": 0.41, "effective_density_of_conduction_states_at_300_K_per_cm3": 6.5e+18, "conduction_bottom_at": "Γ", "distance_to_the_next_conduction_band_eV": 0.43, "hole_mass_mₑ": 1.8, "hole_masses_by_direction_mₑ": {"in the ab plane": 1.2, "along c": "over 50"}, "hole_density_of_states_mass_mₑ": 3.1, "effective_density_of_valence_states_at_300_K_per_cm3": 1.3e+20, "valence_top_at": "Γ", "distance_to_the_next_valence_band_eV": 0.0}, "ground_state": {"method": "r²SCAN+rVV10", "program": "dft", "energy_above_hull_meV_per_atom": 16, "magnetic_order": "none"}, "notes_on_the_results": {"notes": ["Holes, whose edge lies at Γ: 1.17 mₑ in the ab plane and over 100000 along c, with a harmonic mean of 1.76. Their density-of-states mass, with all bands and valleys, is 3.05 mₑ. Two bands meet at the edge, to within 5 meV."]}, "run_times": {"this_property": ["r²SCAN+rVV10 single point with band energies, 3 runs (10 atoms, 25 k-points): from 9 s (bands at 1 k-point) to 14 s (bands at 41 k-points) on 4 vCPUs (AMD EPYC), summing to 37 s.", "r²SCAN+rVV10 single point with band energies, 4 runs (10 atoms, 25 k-points): from 6 s (bands at 84 k-points) to 17 s (bands at 66 k-points) on 16 vCPUs, summing to 48 s.", "BoltzTraP2, band interpolation and Boltzmann transport (10 atoms, 4 bands, 195 irreducible k-points): 8 s on 4 vCPUs (AMD EPYC).", "Together these used 16 vCPU-minutes."]}}